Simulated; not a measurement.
{"material": "amorphous SiO₂/largely crystalline HfO₂ with an oxide layer of 50% Ba and 50% W", "family": "dipole layers between amorphous silica and largely crystalline hafnia", "design": {"dopant": "Ba", "codopant": "W", "share": 50}, "added_cations_1e14_per_cm2": {"Ba": 3.63, "W": 3.63}, "method": "Learned potentials made this structure. NEP89 quenched the two films, and PET-MAD relaxed them, and then, with every mass set to 25 u, melted the middle of the stack at 5000 K, held it at 3200 K for 4.5 ps, cooled it to 1400 K in 9 ps and then to 100 K, and relaxed it. r²SCAN at 500 eV (PAW, Γ point, dipole correction) then relaxed it for up to 12 steps, towards 0.12 eV/Å. Atoms tagged 0 stayed where the potentials put them, and those tagged 2 moved as one body. The undoped stacks' and crystalline oxides' values were calculated beforehand in the DFT code, with the same PAW files. A threshold shift is the vacuum step of a blank, which is the same stack with a layer of HfO₂, less this stack's.", "check_against_measurements": "This method missed its check: for six elements, differences between mean shifts were 0.32 V off, where 0.25 was allowed and predicting no change gives 0.44. That supports a large change's direction, and not its size. The other quantities are unchecked. No measured shift was compared for Ba. No measured shift was compared for W.", "limits": "There is no silicon channel, gate metal or fixed charge, and the layer was put at the interface by hand. The potentials have no explicit long-range electrostatics. PET-MAD's energies favour large dipoles more than r²SCAN's do, so it probably exaggerates differences between layers. The slab's free faces can set its gap. The melt's height is fixed by an assumed volume for each oxide, which the added thickness mostly repeats.", "note": "This is one small glass. Its step scatters from glass to glass by 0.6 to 1.2 V, depending on the layer, so only the mean of many is a prediction. A state's shares are as the DFT code divides it among the atoms, and another division would give other shares.", "zero_of_the_shifts": "The blank only adds HfO₂ to HfO₂, which should shift nothing, yet its vacuum step lies 0.26 ± 0.05 V from that of the stack with no layer, for an unknown cause. So the zero of these shifts is unsure by about that much, and those from the blank were mostly more negative than the measured ones.", "threshold_shift_of_all_cells_V": {"mean": -0.804, "standard_error": 0.086, "cells": 128, "mean_from_the_stack_with_no_layer": -0.54}, "r2SCAN": {"vacuum_step_hafnia_less_silica_eV": -1.389, "slab_gap_eV": 2.518, "highest_filled_state_shares": {"O": 0.96, "Si": 0.0, "Hf": 0.04, "Ba": 0.0, "W": 0.0}, "lowest_empty_state_shares": {"O": 0.35, "Si": 0.01, "Hf": 0.0, "Ba": 0.0, "W": 0.64}, "threshold_shift_V": -0.506, "largest_force_left_eV_per_angstrom": 0.098, "dopants": {"Ba": {"effective_coordination_number": 5.4, "oxygen_bond_angstrom": 2.7, "share_of_its_oxygens_on_Si": 0.62, "share_of_its_oxygens_on_Hf": 0.24}, "W": {"effective_coordination_number": 4.54, "oxygen_bond_angstrom": 1.836, "share_of_its_oxygens_on_Si": 0.33, "share_of_its_oxygens_on_Hf": 0.22}}, "Si_O_Si_bridges": 43, "oxygens_on_one_Si": 11, "O_O_bonds": 0}, "structure_from_the_learned_potentials": {"cell_angstrom": [10.5, 10.5, 30.0], "elements": "O O O O Si Si O Si Si Si Si O O Si O O O O Si O O O Si O O O Si Si O Si Si Si Si O O O O Si O O O Si O Si O O O O Si O O O O O O Si Si O Si O O O O O Si O O O O Si O O Hf O O O O O O O O O O O O O O Hf O Hf O Hf O O Hf O O O O O Hf Hf O Hf O O O O O Hf O Hf Hf Hf O Hf O Hf O Hf O O O O O O Hf Hf Hf O Hf O O O Hf Hf Hf O O O O Hf Hf O O O O O Ba Ba O Ba O O O Ba W O O W O O O W O O W O", "tags": "111001101011111101001001001001000101011101111011100000110100111010100101112111121122211222112212121121212222222112221212121211122212112121121112111111111111111111111111", "positions_angstrom": [[1.811, 4.093, 11.183], [0.931, 6.396, 10.422], [1.962, 7.546, 15.092], [1.158, 9.436, 7.208], [10.282, 9.322, 8.015], [6.892, 5.58, 12.49], [6.505, 2.687, 12.241], [3.871, 9.848, 6.523], [6.027, 3.152, 13.723], [7.702, 5.45, 6.474], [3.776, 0.207, 9.42], [3.975, 7.051, 10.621], [9.85, 6.657, 15.469], [0.336, 7.21, 11.647], [8.689, 9.348, 12.968], [6.045, 7.79, 19.206], [6.388, 6.367, 6.275], [4.699, 2.276, 14.06], [8.786, 3.986, 8.867], [4.925, 8.612, 6.353], [10.265, 4.337, 9.391], [4.45, 1.598, 8.844], [5.206, 7.167, 7.036], [0.0, 0.324, 11.828], [5.641, 7.363, 8.601], [8.546, 9.056, 5.435], [8.046, 8.108, 12.207], [4.771, 2.083, 7.331], [7.656, 3.997, 5.74], [1.247, 4.868, 9.911], [1.164, 9.407, 5.597], [3.706, 4.853, 7.931], [9.131, 0.048, 5.838], [4.825, 4.951, 9.118], [3.899, 6.18, 6.995], [7.797, 3.478, 10.036], [9.299, 10.493, 7.467], [7.921, 3.178, 11.59], [7.616, 0.434, 11.269], [7.365, 6.972, 13.238], [9.624, 7.906, 7.554], [0.972, 9.953, 10.848], [1.652, 5.881, 17.426], [8.894, 0.519, 12.379], [5.011, 10.192, 10.34], [0.422, 7.996, 5.188], [2.373, 0.163, 10.328], [6.262, 5.907, 11.054], [5.176, 6.386, 9.848], [3.931, 3.467, 7.099], [6.352, 2.299, 7.199], [4.395, 0.877, 6.288], [0.125, 0.099, 5.131], [2.744, 9.601, 5.338], [1.22, 8.581, 11.716], [2.269, 4.683, 16.557], [9.46, 7.758, 5.918], [0.653, 6.464, 13.1], [7.792, 2.586, 6.545], [8.871, 6.288, 5.698], [8.188, 4.619, 12.365], [9.145, 2.232, 11.949], [9.235, 7.351, 11.416], [8.246, 1.367, 5.555], [6.229, 10.101, 11.366], [8.867, 2.793, 7.756], [5.794, 4.809, 13.493], [2.251, 5.004, 8.63], [7.91, 5.144, 8.08], [0.744, 6.475, 14.762], [3.472, 9.816, 8.11], [0.062, 9.502, 9.582], [7.182, 9.495, 19.658], [3.261, 7.778, 19.266], [1.476, 9.501, 24.866], [5.714, 9.515, 21.047], [0.751, 7.809, 19.191], [3.758, 0.223, 15.667], [3.195, 5.93, 21.164], [6.719, 6.003, 24.869], [3.185, 9.526, 21.162], [7.98, 10.446, 16.329], [1.791, 7.751, 23.049], [9.534, 9.506, 24.816], [9.53, 6.01, 24.824], [8.501, 7.75, 19.142], [8.464, 2.49, 21.142], [5.571, 0.753, 24.438], [4.321, 4.26, 22.856], [8.163, 6.006, 23.347], [6.057, 0.678, 19.175], [4.594, 7.76, 20.734], [4.321, 0.753, 22.851], [7.046, 4.255, 23.053], [7.3, 2.336, 19.437], [7.045, 0.754, 23.053], [0.955, 4.251, 19.338], [4.277, 6.013, 24.814], [8.61, 4.395, 19.304], [5.336, 2.951, 17.035], [5.575, 4.255, 24.441], [1.899, 2.381, 19.267], [7.045, 7.755, 23.056], [4.629, 4.247, 20.785], [1.794, 0.753, 23.049], [9.573, 0.754, 22.863], [9.533, 2.504, 24.818], [6.72, 9.505, 24.869], [1.791, 4.257, 23.044], [2.909, 9.502, 23.333], [4.278, 9.506, 24.806], [9.91, 0.738, 20.738], [1.967, 9.508, 19.454], [0.328, 0.753, 24.444], [9.572, 4.257, 22.864], [5.57, 7.754, 24.442], [8.518, 0.626, 19.311], [0.329, 4.254, 24.445], [0.496, 9.525, 20.96], [0.326, 7.752, 24.447], [8.437, 9.429, 21.233], [1.475, 5.999, 24.867], [8.427, 6.099, 21.229], [1.476, 2.506, 24.86], [6.126, 4.228, 19.229], [0.512, 2.438, 20.901], [4.596, 0.769, 20.684], [2.911, 6.004, 23.336], [8.161, 9.505, 23.345], [4.278, 2.505, 24.805], [9.969, 4.237, 20.793], [6.719, 2.504, 24.865], [8.543, 1.004, 13.924], [2.204, 9.311, 17.255], [8.163, 2.504, 23.344], [9.862, 7.779, 20.72], [2.91, 2.506, 23.331], [3.183, 2.652, 20.977], [5.742, 2.488, 20.908], [9.573, 7.751, 22.863], [0.455, 6.053, 20.972], [1.916, 6.154, 19.46], [7.244, 6.081, 19.606], [4.32, 7.753, 22.853], [3.262, 0.75, 19.185], [6.742, 8.559, 11.354], [5.743, 6.003, 20.98], [7.893, 2.448, 17.369], [3.446, 6.396, 12.751], [0.839, 2.886, 13.102], [0.757, 0.74, 19.072], [9.714, 4.453, 17.068], [3.746, 4.691, 18.884], [5.542, 0.012, 12.82], [3.85, 5.05, 16.225], [7.648, 7.926, 15.902], [4.056, 0.457, 13.851], [9.944, 2.206, 15.727], [4.553, 8.015, 16.389], [5.138, 4.561, 17.526], [1.448, 4.958, 15.071], [2.598, 0.918, 13.063], [6.585, 5.647, 17.211], [3.146, 8.832, 15.843], [3.665, 9.083, 13.902], [7.107, 2.945, 14.894], [8.279, 1.606, 15.734], [2.011, 3.216, 17.17]]}, "structure_after_r2SCAN": {"cell_angstrom": [10.5, 10.5, 30.0], "elements": "O O O O Si Si O Si Si Si Si O O Si O O O O Si O O O Si O O O Si Si O Si Si Si Si O O O O Si O O O Si O Si O O O O Si O O O O O O Si Si O Si O O O O O Si O O O O Si O O Hf O O O O O O O O O O O O O O Hf O Hf O Hf O O Hf O O O O O Hf Hf O Hf O O O O O Hf O Hf Hf Hf O Hf O Hf O Hf O O O O O O Hf Hf Hf O Hf O O O Hf Hf Hf O O O O Hf Hf O O O O O Ba Ba O Ba O O O Ba W O O W O O O W O O W O", "tags": "111001101011111101001001001001000101011101111011100000110100111010100101112111121122211222112212121121212222222112221212121211122212112121121112111111111111111111111111", "positions_angstrom": [[1.771, 4.292, 11.226], [0.894, 6.52, 10.24], [1.785, 7.922, 14.81], [1.158, 9.436, 7.208], [10.282, 9.322, 8.015], [6.917, 5.69, 12.435], [6.46, 2.818, 12.166], [3.871, 9.848, 6.523], [6.013, 3.302, 13.65], [7.702, 5.45, 6.474], [3.758, 0.229, 9.412], [3.947, 7.038, 10.597], [9.769, 6.925, 15.275], [0.3, 7.328, 11.467], [8.736, 9.394, 12.886], [6.082, 8.393, 18.912], [6.388, 6.367, 6.275], [4.666, 2.485, 13.986], [8.786, 3.986, 8.867], [4.925, 8.612, 6.353], [10.263, 4.351, 9.394], [4.45, 1.598, 8.844], [5.206, 7.167, 7.036], [0.007, 0.439, 11.807], [5.641, 7.363, 8.601], [8.546, 9.056, 5.435], [8.06, 8.195, 12.083], [4.771, 2.083, 7.331], [7.656, 3.997, 5.74], [1.224, 4.958, 9.884], [1.164, 9.407, 5.597], [3.706, 4.853, 7.931], [9.131, 0.048, 5.838], [4.828, 4.95, 9.111], [3.899, 6.18, 6.995], [7.831, 3.458, 10.037], [9.299, 10.493, 7.467], [7.924, 3.252, 11.605], [7.646, 0.546, 11.261], [7.413, 7.082, 13.139], [9.624, 7.906, 7.554], [0.95, 10.054, 10.808], [1.725, 6.423, 17.169], [8.907, 0.594, 12.404], [4.96, 10.272, 10.408], [0.422, 7.996, 5.188], [2.334, 0.241, 10.255], [6.302, 5.982, 10.989], [5.163, 6.393, 9.834], [3.931, 3.467, 7.099], [6.352, 2.299, 7.199], [4.395, 0.877, 6.288], [0.125, 0.099, 5.131], [2.744, 9.601, 5.338], [1.207, 8.671, 11.639], [2.299, 5.169, 16.355], [9.46, 7.758, 5.918], [0.545, 6.578, 12.914], [7.792, 2.586, 6.545], [8.871, 6.288, 5.698], [8.205, 4.715, 12.323], [9.123, 2.323, 12.092], [9.202, 7.475, 11.21], [8.246, 1.367, 5.555], [6.247, 10.224, 11.358], [8.867, 2.793, 7.756], [5.815, 4.951, 13.444], [2.251, 5.004, 8.63], [7.91, 5.144, 8.08], [0.652, 6.77, 14.545], [3.472, 9.816, 8.11], [0.016, 9.565, 9.576], [7.236, 10.13, 19.318], [3.284, 8.388, 19.021], [1.531, 10.128, 24.596], [5.778, 10.134, 20.73], [0.774, 8.399, 18.933], [3.658, 0.505, 15.48], [3.243, 6.534, 20.886], [6.773, 6.63, 24.598], [3.248, 10.146, 20.895], [7.907, 10.799, 16.564], [1.845, 8.377, 22.779], [9.588, 10.133, 24.546], [9.585, 6.637, 24.553], [8.544, 8.341, 18.857], [8.513, 3.145, 20.909], [5.626, 1.38, 24.167], [4.375, 4.887, 22.586], [8.217, 6.633, 23.076], [6.085, 1.327, 18.912], [4.65, 8.391, 20.457], [4.375, 1.38, 22.581], [7.101, 4.882, 22.783], [7.319, 2.973, 19.241], [7.1, 1.381, 22.782], [0.972, 4.851, 19.087], [4.331, 6.64, 24.544], [8.636, 4.995, 19.03], [5.388, 3.483, 16.815], [5.629, 4.881, 24.17], [1.933, 2.968, 19.045], [7.099, 8.382, 22.785], [4.665, 4.882, 20.517], [1.848, 1.38, 22.779], [9.628, 1.381, 22.592], [9.587, 3.131, 24.547], [6.774, 10.132, 24.598], [1.846, 4.884, 22.773], [2.963, 10.129, 23.062], [4.332, 10.132, 24.536], [9.959, 1.344, 20.496], [1.986, 10.106, 19.2], [0.383, 1.379, 24.174], [9.627, 4.884, 22.594], [5.625, 8.381, 24.171], [8.551, 1.288, 19.108], [0.383, 4.88, 24.174], [0.547, 10.126, 20.708], [0.381, 8.378, 24.177], [8.474, 10.032, 20.934], [1.53, 6.626, 24.597], [8.474, 6.711, 20.951], [1.53, 3.133, 24.59], [6.157, 4.852, 18.955], [0.553, 3.048, 20.664], [4.64, 1.378, 20.41], [2.966, 6.631, 23.065], [8.215, 10.132, 23.075], [4.333, 3.132, 24.535], [10.003, 4.853, 20.531], [6.774, 3.131, 24.594], [8.548, 0.948, 14.001], [2.042, 9.736, 17.004], [8.218, 3.131, 23.073], [9.894, 8.388, 20.448], [2.964, 3.133, 23.06], [3.233, 3.272, 20.709], [5.779, 3.118, 20.67], [9.628, 8.378, 22.592], [0.5, 6.663, 20.722], [1.943, 6.754, 19.205], [7.286, 6.698, 19.342], [4.375, 8.38, 22.583], [3.286, 1.341, 18.925], [6.74, 8.682, 11.288], [5.793, 6.627, 20.716], [7.93, 2.935, 17.171], [3.378, 6.386, 12.726], [0.859, 3.008, 13.141], [0.777, 1.342, 18.821], [9.753, 4.788, 16.823], [3.794, 5.293, 18.595], [5.646, 0.156, 12.844], [3.853, 5.482, 15.912], [7.731, 8.388, 15.686], [4.051, 0.664, 13.681], [9.998, 2.378, 15.646], [4.356, 8.3, 16.253], [5.176, 5.112, 17.24], [1.416, 5.302, 14.905], [2.678, 1.173, 12.774], [6.608, 6.172, 16.859], [2.995, 9.137, 15.648], [3.612, 9.326, 13.73], [7.168, 3.05, 14.729], [8.312, 1.838, 15.717], [2.035, 3.718, 16.994]]}, "run_times": ["melt and quench of 2 cells with the learned potential PET-MAD, 64 runs (168 atoms): 2,217 to 6,016 s each on 4 vCPUs (AMD EPYC, Intel Xeon).", "r²SCAN relaxation, 128 runs (168 atoms): 144 to 1,282 s each on 16 vCPUs (AMD EPYC, Intel Xeon).", "HSE06 single point, 4 runs (168 atoms): 447 to 1,241 s each on 16 vCPUs (AMD EPYC, Intel Xeon)."]}